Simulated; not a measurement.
{"formula": "Y2CuSn2", "space_group": "C2/m", "property": "electric field gradients and quadrupole couplings", "method": {"name": "r²SCAN", "program": "dft", "known_error": "In our tests on 74 crystals, none a known magnet or with a U, 83 quadrupole couplings lay typically 10% from the measured ones, but small ones can be far off, and in four salts with nearly degenerate d orbitals Fe's Mössbauer splittings were mostly 1.6 to 3 times too large."}, "notes": ["The gradients are for atoms at rest. Vzz is the tensor's principal value of largest size. A coupling is the size of eQVzz/h, for the isotope's tabulated quadrupole moment Q (Stone, IAEA, INDC(NDS)-0833, 2021). A site's number counts its element's sites in the structure's order.", "Spin–orbit coupling is left out, which can move the gradients at and beside Sn. In our tests it moved some heavy elements' by next to nothing, and Bi's in Bi₂Se₃ by over half.", "The gradients are those of the magnetic state, whose order, uneven filling of the orbitals or slight distortion can give a site a gradient or an asymmetry that the structure's symmetry forbids. Where it makes a site's atoms differ, the largest is given. An NQR line leaves out the hyperfine field of that order, which would split it.", "The remaining notes are on the crystal's structure and ground state.", "r²SCAN can give a metal moments that are too large, or that the real one lacks, and can choose the wrong order."], "caution": "Some of these results are doubtful; see the notes after them.", "structure": {"cell": {"a": 11.1, "b": 4.438, "c": 10.863, "beta": 117.16}, "sites": [["Y", "4i", 0.0038, 0, 0.3309], ["Y", "4i", 0.1841, 0, 0.1073], ["Cu", "4i", 0.2895, 0, 0.6579], ["Sn", "4i", 0.344, 0, 0.4329], ["Sn", "4i", 0.4716, 0, 0.1198]], "relaxed_in": "r²SCAN", "starting_structure": "a guess, made by putting other elements into a known structure and scaling its cell"}, "values": {"sites": {"Y1": {"Vzz_1e21_V_per_m2": 2.55, "asymmetry": 0.09}, "Y2": {"Vzz_1e21_V_per_m2": 2.71, "asymmetry": 0.29}, "Cu": {"Vzz_1e21_V_per_m2": 1.06, "asymmetry": 0.05, "Vzz_axis": "along c", "isotope": "63Cu", "quadrupole_coupling_size_MHz": 5.62, "highest_NQR_line_MHz": 2.81}, "Sn1": {"Vzz_1e21_V_per_m2": 15.9, "asymmetry": 0.19}, "Sn2": {"Vzz_1e21_V_per_m2": 14.4, "asymmetry": 0.55}}}, "ground_state": {"method": "r²SCAN", "program": "dft", "energy_above_hull_meV_per_atom": 58, "magnetic_order": "ferromagnetic", "kind_of_order_is_decided_in_this_method": false}, "notes_on_the_results": {"notes": ["By Löwdin's projections, Cu's d orbitals hold 9.73 electrons, and dxy + dx²−y² − (dxz + dyz)/2 − dz² is −0.02, with z along the axis of Vzz. These counts move charge from anions to cations, so they compare only between sites with like neighbours, and to about 0.03 electron. A positive imbalance makes Vzz more positive, but uneven p orbitals, which aren't counted, often outweigh it.", "At Y1, Y2, Sn1 and Sn2, a coarser mesh of k-points may change the gradient by up to a quarter, or by 0.04 × 10²¹ V/m² where it is small."]}, "run_times": {"this_property": ["r²SCAN single point with electric field gradients, 2 runs (10 atoms, spin-polarised): 2.1 min (960 k-points) and 3.4 min (1,680 k-points) on 16 vCPUs (AMD EPYC).", "r²SCAN single point (10 atoms, 450 k-points, spin-polarised): 87 s on 16 vCPUs (AMD EPYC).", "Together these used 1.9 vCPU-hours."]}}